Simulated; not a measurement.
{"formula": "ZnBeTe2", "space_group": "R3m", "property": "large polarons", "method": {"name": "r²SCAN+rVV10, by Fröhlich's model and Feynman's solution of it, from the band masses, the Born charges and the vibrations at Γ, with the response to a field in r²SCAN", "program": "dft", "known_error": "In our tests on six simple semiconductors and halides, the electrons' coupling lay within 20% of the value that follows from measurements in five (listed by Devreese, arXiv:cond-mat/0004497) and was half of it in CuCl (whose measured phonon we took from memory), and holes, edges of d or f bands and compounds of Pb, Bi or Po weren't tested."}, "notes": ["Spin–orbit coupling is left out. Where an edge is made of the levels of Te, other than s levels, it can change that carrier's mass severalfold, and the other values change with the mass.", "Masses are in electron masses, at the polar phonons' energy from each band edge, and α is the Fröhlich coupling. The model leaves out short-range forces, which can trap a carrier whatever its α.", "Here k is in the reciprocal vectors of the cell that is given.", "The remaining notes are on the crystal's structure and ground state.", "The gap in r²SCAN+rVV10 is typically 20 to 30% too narrow, by our tests.", "With spin–orbit coupling a gap in r²SCAN+rVV10 is usually too narrow, so it needn't be nearer the real one than the gap without."], "structure": {"cell": {"a": 4.146, "c": 20.369}, "sites": [["Zn", "3a", 0, 0, 0], ["Be", "3a", 0, 0, 0.4988], ["Te", "3a", 0, 0, 0.1286], ["Te", "3a", 0, 0, 0.6184]], "relaxed_in": "r²SCAN+rVV10", "starting_structure": "a calculated one from the Alexandria database"}, "values": {"electron_frohlich_coupling": 0.359, "electron_polaron_binding_meV": 13, "electron_polaron_mass_m_e": 0.34, "hole_frohlich_coupling": 0.387, "hole_polaron_binding_meV": 14, "hole_polaron_mass_m_e": 0.43, "mean_longitudinal_polar_phonon_meV": 35}, "ground_state": {"method": "r²SCAN+rVV10", "program": "dft", "energy_above_hull_meV_per_atom": 28, "magnetic_order": "none"}, "notes_on_the_results": {"notes": ["ε∞ is 7.34 and ε₀ is 9.29, and 1/ε∞ − 1/ε₀, as a mean over directions, is 0.0286. The longitudinal polar modes that screen most lie between 25 and 59 meV.", "Electrons, at the zone-boundary point k = (0, 0.5, 1): the conductivity mass is 0.32, and α uses ⟨√m⟩² = 0.38. Summed over the polar modes, α is 0.36, and with a mean phonon of 35 meV the length √(ħ/2mω) is 16.8 Å. The polaron is bound by 12.8 meV, and its mass is 0.34. With the band's anisotropy, the coupling is taken to add to the polaron's mass as α = 0.43 would in a round band. By direction and band, the masses run from about 0.17 to 1.4 or more, so one mass stands for them only roughly.", "Holes, at Γ: the conductivity mass is 0.40, and α uses ⟨√m⟩² = 0.45, over 2 bands. Summed over the polar modes, α is 0.39, and with a mean phonon of 35 meV the length √(ħ/2mω) is 15.4 Å. The polaron is bound by 13.8 meV, and its mass is 0.43. By direction and band, the masses run from about 0.12 to 2.3 or more, so one mass stands for them only roughly."]}, "run_times": {"this_property": ["r²SCAN+rVV10 finite-difference Γ-point phonons with their ground state (4 atoms, 196 k-points): 24 s on 16 vCPUs (Intel Xeon).", "r²SCAN DFPT permittivity and Born charges with their ground state (4 atoms, 196 k-points, further k-points of its own for the field's response): 33 s on 4 vCPUs (Intel Xeon).", "r²SCAN+rVV10 single point with band energies, 2 runs (4 atoms, 108 k-points): 8 s (bands at 98 k-points) and 8 s (bands at 56 k-points) on 4 vCPUs (Intel Xeon).", "Together these used 9.7 vCPU-minutes."]}}